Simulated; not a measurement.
{"formula": "ZrTi5Zn6", "space_group": "Immm", "property": "Bader charges", "method": {"name": "r²SCAN, with Bader's analysis of the density", "program": "our DFT code", "known_error": "In our tests on over 100 crystals, our DFT code's and VASP's mean charges of an element differed by 0.01 e in the median, and by about 0.3 e at most, in perchlorates, where our DFT code's match a calculation with all the electrons."}, "notes": ["Sites are numbered by element in the order of the structure's list, and are given only where an element's atoms differ by 0.05 e or more.", "A Bader charge is not an oxidation state: in a salt it's usually smaller, and in an alloy it also counts how the atoms share the space.", "Our own script averages the atoms' charges, and gives any maximum of the density on a bond between two like atoms of a non-metal or metalloid to those atoms.", "Electrons between the atoms, as in an electride, count as an atom's unless the density has a maximum there."], "caution": "The crystal's structure or ground state is in some doubt; see the notes after the results.", "structure": {"cell": {"a": 4.466, "b": 6.358, "c": 13.355}, "sites": [["Zr", "2a", 0, 0, 0], ["Ti", "2d", 0.5, 0, 0.5], ["Ti", "4i", 0, 0, 0.3289], ["Ti", "4j", 0.5, 0, 0.1611], ["Zn", "4h", 0, 0.2268, 0.5], ["Zn", "8l", 0, 0.2616, 0.1708]], "relaxed_in": "r²SCAN", "starting_structure": "a calculated one from the Alexandria database"}, "values": {"mean_charges_e": {"Zr": 1.08, "Ti": 1.08, "Zn": -1.08}, "charges_of_unlike_sites_e": {"Ti1": 1.09, "Ti2": 1.1, "Ti3": 1.05, "Zn1": -1.11, "Zn2": -1.06}, "mean_basin_volumes_Å3": {"Zr": 16.1, "Ti": 12.3, "Zn": 18.7}}, "ground_state": {"method": "r²SCAN", "program": "our DFT code", "energy_above_hull_meV_per_atom": 38, "magnetic_order": "antiferromagnetic"}, "notes_on_the_results": {"notes": ["The remaining notes are on the crystal's structure and ground state.", "Only some starts reach its moments, and DFT often gives such a metal moments that the real one lacks, so this one's may not be real."]}, "run_times": {"this_property": ["Our DFT code, r²SCAN single point with Bader charges (12 atoms, 480 k-points, spin-polarised): 1.8 min on 16 vCPUs (AMD EPYC)."]}}